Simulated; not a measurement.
{"step": "Ti(N(CH3)2)2N* → Ti(N(CH3)2)N* + N(CH3)2*", "face": "TiN(100)", "about": "Part of a network of reactions for the thermal atomic layer deposition of TiN on itself. The slab was cut from the crystal at rev-vdW-DF2's lattice (a = 4.230 Å), and is 6.4 Å thick, with its lowest 50% of atoms held and N and Ti outermost. In rev-vdW-DF2 it had the lowest surface energy of 6 endings with the film's own formula, of 6 low-index faces that aren't polar, each in its smallest cell. In rev-vdW-DF2's tests of this slab with Cl, CO and an adatom, a finer k-mesh than the energies' moved an energy of adsorption by up to 0.03 eV (1.4%), a wider cell (where the site was the same) by 0.010 eV (0.5%), and more held layers by 0.12 eV (6.2%), where the percentages are of those energies' mean size. Its low work function can bring the program's warning of density in the vacuum, but 7.5 Å more vacuum moved the energies of NH₃, NH₂ and Br by under 0.001 eV (0.1% of their binding). Vibrations are taken on a rigid slab, so by the reduced mass the stretch of a bond to one of its N, other than H's, can be a quarter or more too low.", "method": "Plane-wave PAW DFT in our DFT code. rev-vdW-DF2 made the structures and vibrations, from starts that learned potentials proposed, and r²SCAN+rVV10, optB88-vdW and RPBE are single points on those structures. optB88-vdW is close kin to rev-vdW-DF2, so their agreement shows little, and RPBE has no dispersion, so it binds large fragments too weakly. A star marks what is adsorbed. Each fragment is alone in its cell on a clean face, where a film that grows is crowded and rough. Energies are electronic, with no zero-point energy unless they say so. The slab is Ti48N48, with its lowest 48 atoms held, in a cell of 1.07 nm² by 25 Å, with a dipole correction. Its k-mesh is 2×2 shifted for structures and 3×3 for energies, which are extrapolated from a Gaussian smearing of 0.2 eV. Each energy had a search for lower electronic states. rev-vdW-DF2's also tested for a magnet, and the other methods have spin only where it found one. Wavenumbers are with the slab held still, so by the reduced mass the stretch of a bond to one of its atoms is too low, by up to about half where that atom is much the lighter. Reactants and products are each at their lowest found, and apart, from runs that aren't among those timed here. Atoms count as bonded within 1.22 times the sum of their covalent radii plus 0.1 Å, and hollows of different stacking aren't told apart.", "search": "The learned potential PET-MAD began 18 scans and 40 guesses with the bonds half made, and refined the lowest, which it also tried at 24 other places. Another learned potential climbed from 32 copies of the lowest tops. DFT tried 2 of the lowest paths, and a lower one may exist. Moves between sites and conformers are taken to be faster than the step. One calculator jumped between all these structures, which is the likely cause of any warning on its trajectory's energy.", "known_errors": ["Against 15 barriers of small molecules on Ru, Rh, Ir and NiAl, derived from measurements (three are those of functionals that match molecular beams, one of them RPBE), the mean absolute error was 0.41 eV (46% of the mean size) in rev-vdW-DF2, 0.50 (55%) in r²SCAN+rVV10, 0.35 (39%) in optB88-vdW and 0.16 (18%) in RPBE. On average rev-vdW-DF2 put the 7 from the gas 0.56 eV (77%) too low, the 5 splittings on the surface 0.29 eV (31%) too low and the 3 recombinations 0.28 eV (22%) too high. In rev-vdW-DF2, 29 differences between them of over 0.2 eV (0.87 on average) were 58% off, and 86% had the right sign. So rev-vdW-DF2 missed our pass mark (0.2 eV and 25%, with differences under 50% off and 85% right in sign). RPBE met it. Trends between faces are barely tested. No measured case had a halogen, a precursor or a large ligand, or was on Mo or a silicide.", "In all 26 whole reactions that were checked against tabulated enthalpies (of metal halides, carbonyls and RuO₄), all four methods put the way from the gaseous precursor to the film too far uphill, by a mean 1.6 to 1.9 eV a molecule (47% to 57% of the mean size). Their spread doesn't show this error, and how it's shared among the steps is unknown.", "A random 162 steps were searched again on PET-MAD alone, about three times as hard and from another seed. In rev-vdW-DF2 its top was over 0.1 eV lower (about 14% of a typical barrier) in 24, and that much higher in 11. Only 10 of the lower ones were converged saddles that lead to the products, and those were at most 0.5 eV lower.", "As a test of the program alone, VASP made r²SCAN+rVV10 single points on the same structures for 1099 steps of smaller fragments without spin. Its barriers differed from our DFT code's by a mean 0.004 eV (0.6% of their mean size), and by at most 0.03."], "outcome": "The top is a saddle that was converged on DFT's forces, with a negative curvature along its mode. DFT relaxations from its two sides gave the structures before and after it. Those could stop at 0.05 eV/Å, so either may be a shelf and no true minimum.", "top_above_the_reactants_eV": {"rev-vdW-DF2": 1.92, "r²SCAN+rVV10": 2.03, "optB88-vdW": 1.91, "RPBE": 1.93, "range": "0.12 eV, 6% of their mean size (0.12 eV without RPBE)"}, "reaction_energy_eV": {"rev-vdW-DF2": 1.56, "r²SCAN+rVV10": 1.57, "optB88-vdW": 1.56, "RPBE": 1.34, "range": "0.23 eV, 15% of their mean size (0.01 eV without RPBE)", "signs": "agree"}, "rates": {"about": "By transition-state theory, at kT/h over the highest in free energy of the top and the two sides, with no tunnelling, diffusion or count of equivalent paths. Where two fragments meet, a constant is per site, and is to be multiplied by both coverages. The adsorbate's atoms vibrate harmonically on a rigid slab, with imaginary modes and those under 50 cm⁻¹ raised to that, which understates the entropy of what is loosely bound.", "°C": [200, 300, 400], "forward": {"rev-vdW-DF2_zero_point_change_to_the_top_eV": -0.08, "rev-vdW-DF2_prefactor_over_the_top_at_300_°C_per_s": "7.6e+12", "log10_rate_constant_per_s": {"rev-vdW-DF2": [-6.7, -3.3, -0.8], "r²SCAN+rVV10": [-7.9, -4.3, -1.7], "optB88-vdW": [-6.7, -3.2, -0.8], "RPBE": [-6.9, -3.4, -0.9], "range": [1.2, 1.1, 0.9], "range_without_RPBE": [1.2, 1.1, 0.9]}}, "backward": {"rev-vdW-DF2_zero_point_change_to_the_top_eV": -0.04, "rev-vdW-DF2_prefactor_over_the_top_at_300_°C_per_s": "8.3e+11", "log10_rate_constant_per_s": {"rev-vdW-DF2": [8.5, 9.1, 9.5], "r²SCAN+rVV10": [7.4, 8.2, 8.7], "optB88-vdW": [8.5, 9.1, 9.5], "RPBE": [6.1, 7.1, 7.8], "range": [2.4, 2.0, 1.7], "range_without_RPBE": [1.1, 0.9, 0.8]}}}, "in_rev-vdW-DF2": {"apart": {"Ti(N(CH3)2)2N*": "Ti to 1 N and 4 Ti; N to 1 Ti (×3)", "Ti(N(CH3)2)N*": "Ti to 1 N and 4 Ti; N to 1 Ti (×2)", "N(CH3)2*": "N to 1 Ti"}, "along_the_path": {"before": {"eV_against_the_top_on_the_structures_mesh": -1.93, "parting_Ti1–N6_Å": 2.09, "bonded": "Ti to 1 N and 4 Ti; N to 1 Ti (×3)"}, "top": {"eV_against_the_top_on_the_structures_mesh": 0.0, "parting_Ti1–N6_Å": 3.85, "bonded": "Ti to 1 N and 4 Ti; N to 1 Ti (×3)"}, "after": {"eV_against_the_top_on_the_structures_mesh": -0.44, "parting_Ti1–N6_Å": 4.47, "bonded": "Ti to 1 N and 4 Ti; N to 1 Ti (×3)"}}, "at_the_top": {"bonds_to_the_slab_Å": {"Ti1–N(s)": [1.97], "Ti1–Ti(s)": [2.78, 2.96, 3.13, 3.21], "N6–Ti(s)": [2.19], "N15–Ti(s)": [2.28], "N20–Ti(s)": [1.93]}, "own_bonds_Å": {"C2–N6": 1.45, "N6–C7": 1.42, "C7–H8": 1.18, "Ti1–N15": 2.04, "C11–N15": 1.47, "N15–C16": 1.47, "Ti1–N20": 1.72}, "bader_charge_e": -0.8, "bader_charges_e": {"Ti1": 1.59, "C2": 0.34, "N6": -1.1, "C7": 0.39, "C11": 0.31, "N15": -1.15, "C16": 0.31, "N20": -1.19}, "work_function_eV": {"clean": 3.17, "with_it": 3.16}, "d_band_centre_of_the_bonded_atoms_when_clean_eV": 0.79, "largest_move_of_a_slab_atom_Å": 0.33, "wavenumbers_cm-1": "144i 73 97 112 118 133 158 177 186 214 226 233 259 265 280 294 315 326 335 391 479 515 527 826 910 916 1024 1025 1036 1062 1083 1106 1115 1139 1176 1206 1318 1361 1376 1390 1398 1402 1403 1420 1434 1437 1440 1453 2170 2787 2814 2846 2851 2879 2885 2931 2962 2983 2990 3025", "structure_Å": "Ti1 0.00 0.00 2.04; C2 -4.19 -0.35 2.86; H3 -3.32 -0.97 3.18; H4 -4.87 -1.01 2.30; H5 -4.71 -0.04 3.79; N6 -3.77 0.78 2.05; C7 -2.82 1.53 2.80; H8 -1.84 0.92 3.02; H9 -3.15 1.79 3.82; H10 -2.49 2.44 2.28; C11 2.92 -0.30 2.90; H12 2.84 -1.30 2.46; H13 3.94 0.10 2.75; H14 2.75 -0.38 3.99; N15 1.94 0.59 2.26; C16 2.04 1.92 2.89; H17 1.97 1.85 3.99; H18 3.01 2.40 2.66; H19 1.25 2.59 2.52; N20 0.16 -1.72 2.07; Ti(s) 0.32 -2.03 0.17; Ti(s) -0.51 2.27 -0.17; Ti(s) 2.05 0.55 -0.01; Ti(s) -2.25 -0.31 -0.12; N(s) -0.09 0.13 0.07; Ti(s) -4.58 1.31 0.09"}}, "run_times": ["a search for a fragment's poses with the learned potential PET-MAD (116 atoms): 1,100 s on 16 vCPUs (AMD EPYC).", "a search for a step's saddles with the learned potential PET-MAD (116 atoms): 2,801 s on 16 vCPUs (Intel Xeon).", "rev-vdW-DF2 search for a saddle and its ends in our DFT code, with the learned potential PET-MAD choosing the steps, 2 runs (116 atoms): 576 to 1,049 s each on 16 vCPUs (AMD EPYC).", "rev-vdW-DF2 relaxation of a slab in our DFT code (96 atoms): 72 s on 16 vCPUs (Intel Xeon).", "rev-vdW-DF2 single point on a slab in our DFT code, with a search for lower electronic states, 3 runs (96 to 116 atoms): 53 to 981 s each on 16 vCPUs (AMD EPYC, Intel Xeon).", "r²SCAN+rVV10 single point on a slab in our DFT code, with a search for lower electronic states, 2 runs (96 to 116 atoms): 141 to 358 s each on 16 vCPUs (AMD EPYC).", "optB88-vdW single point on a slab in our DFT code, with a search for lower electronic states, 2 runs (96 to 116 atoms): 53 to 137 s each on 16 vCPUs (AMD EPYC, Intel Xeon).", "RPBE single point on a slab in our DFT code, with a search for lower electronic states, 2 runs (96 to 116 atoms): 87 to 125 s each on 16 vCPUs (AMD EPYC, Intel Xeon).", "searches for saddles and their ends with a learned potential, and not DFT (116 atoms): 38 s on one shared H100.", "rev-vdW-DF2 force constants of an adsorbate by finite differences in our DFT code, 4 runs (116 atoms): 489 to 1,215 s each on 16 vCPUs (AMD EPYC, Intel Xeon)."]}